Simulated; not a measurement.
{"formula": "SrPdIn6", "space_group": "P4/mmm", "property": "plasma frequency and Fermi velocity", "method": {"name": "r²SCAN", "program": "The DFT code and BoltzTraP2 26.3.1", "known_error": "In our tests on 28 metals, its plasma frequencies missed the measured ones by 13% in the median and were mostly too high, most of all in the magnets Fe and FeSn, at 1.7 and 2.6 times the measured."}, "notes": ["BoltzTraP2 interpolated the bands from 660 irreducible k-points. The sums over the Fermi surface are at 300 K, without spin–orbit coupling. The plasma frequency is Drude's, unscreened. All electrons are taken to have one mean free path λ, which isn't calculated. Correlations that make electrons heavier are left out."], "structure": {"cell": {"a": 4.744, "c": 9.228}, "sites": [["Sr", "1a", 0, 0, 0], ["Pd", "1b", 0, 0, 0.5], ["In", "2h", 0.5, 0.5, 0.1496], ["In", "4i", 0, 0.5, 0.3372]], "relaxed_in": "r²SCAN", "starting_structure": "a calculated one from the Alexandria database"}, "values": {"plasma_frequency_eV": 5.45, "rms_fermi_velocity_1e5_m_per_s": 9.89, "resistivity_times_mean_free_path_1e-16_ohm_m2": 17.0, "lowest_plasma_frequency_eV": 4.21, "highest_plasma_frequency_eV": 5.97, "resistivity_times_mean_free_path_along_best_axis_1e-16_ohm_m2": 14.2, "resistivity_times_mean_free_path_along_worst_axis_1e-16_ohm_m2": 28.1}, "ground_state": {"method": "r²SCAN", "program": "dft", "energy_above_hull_meV_per_atom": 5, "magnetic_order": "none"}, "notes_on_the_results": {"notes": ["The plasma frequency is 5.97 eV in the ab plane and 4.21 along c, with a root mean square of 5.45. On their own k-mesh, these sums have 0.30 states per eV and atom at the Fermi level.", "The resistivity times λ is 14.2 × 10⁻¹⁶ Ω m² in the ab plane and 28.1 along c, with a harmonic mean of 17.0."]}, "run_times": {"this_property": ["r²SCAN single point with band energies, 2 runs (8 atoms, 216 k-points): 13 s (bands at 50 k-points) and 24 s (bands at 108 k-points) on 4 vCPUs (AMD EPYC).", "r²SCAN single point with band energies, 5 runs (8 atoms, 216 k-points): from 13 s (bands at 252 k-points) to 26 s (bands at 320 k-points) on 16 vCPUs (AMD EPYC), summing to 97 s.", "BoltzTraP2, band interpolation and Boltzmann transport, 4 runs (8 atoms): from 9 s (3 bands, 50 irreducible k-points) to 19 s (4 bands, 252 irreducible k-points) on 4 vCPUs (Intel Xeon), summing to 52 s.", "Together these used 32 vCPU-minutes."]}}